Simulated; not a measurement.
{"series": "Core levels of the products of the adsorption of HCHO on hydroxylated amorphous oxides", "what_changes": "the oxide", "about": "These values are gathered from the members' own records, and the series may have further members that aren't given here. A pair of members is compared in the methods that have both. The methods disagree on it if two put it in opposite orders, each by more than any stated margin, and it's otherwise too close to tell if one is within that margin. Signs are counted likewise. A percentage is null where the mean size is within the margin. Agreement between methods doesn't show that they're right.", "quantities": [{"quantity": "O 1s binding energy from the clean face's vacuum level, in eV", "methods_and_checks": ["Plane-wave PAW DFT in VASP 6.6.1, as the difference of total energies with and without a core hole, corrected on a surface for the hole's periodic images. Each functional takes the same structure, which r²SCAN+rVV10 in our DFT code relaxed, mostly from a learned potential's proposal. Each element's binding energies are tied to one measured line, so the functionals' agreement on their size shows little, and it's their changes between members that test them. The runs have a frozen core, and on our test molecules r²SCAN's 2p shifts of Al, Si, P and S were on average 6 to 7% larger than all-electron PySCF's, by up to 0.6 eV, and some metals' were off by as large a share or more. A small shift whose initial- and final-state parts nearly cancel can be off by a larger one. A member with unlike atoms of an element gives the sort that its note names. Unless the quantity names an element, that atom can be of another element from one member to the next, as the one that binds comes first. Outside metals each face has its own zero, its vacuum level, so a change of binding energy between faces includes that of their potentials, and spectra wouldn't show it as it stands. Members can differ in their site and coverage, and their own records have the known errors."], "members": [{"member": "amorphous Al₂O₃ with 7.2 OH per nm²", "note": "1s of O in CH2O, bonded to C, and to Al of the surface", "r²SCAN": 536.35, "HSE06": 536.32, "PBEsol": 536.38}, {"member": "amorphous SiO₂ with 4.1 OH per nm²", "note": "1s of O in CH2O, bonded to C, and to Si of the surface; its sort is unchecked against measurements", "r²SCAN": 538.48, "HSE06": 538.46, "PBEsol": 538.48}, {"member": "amorphous HfO₂ with 6.7 OH per nm²", "note": "1s of O in CH2O, bonded to C, and to 2 Hf of the surface; its sort is unchecked against measurements", "r²SCAN": 535.73, "HSE06": 535.74, "PBEsol": 535.82}], "agreement": {"margin": 0.1, "all methods": {"on_each_member's_sign": {"agree": 3, "disagree": 0}, "on_each_pair's_order": {"agree": 3, "disagree": 0}}, "HSE06 against r²SCAN": {"on_each_member's_sign": {"agree": 3, "disagree": 0}, "on_each_pair's_order": {"agree": 3, "disagree": 0}, "mean_difference": -0.0133, "mean_absolute_difference_as_percent_of_the_mean_size": 0.0, "mean_absolute_difference_in_changes_between_members_as_percent_of_their_mean_size": 1.5}, "PBEsol against r²SCAN": {"on_each_member's_sign": {"agree": 3, "disagree": 0}, "on_each_pair's_order": {"agree": 3, "disagree": 0}, "mean_difference": 0.04, "mean_absolute_difference_as_percent_of_the_mean_size": 0.0, "mean_absolute_difference_in_changes_between_members_as_percent_of_their_mean_size": 3.3}}}, {"quantity": "shift from free HCHO's O bonded to C, in eV", "methods_and_checks": ["Plane-wave PAW DFT in VASP 6.6.1, as the difference of total energies with and without a core hole, corrected on a surface for the hole's periodic images. Each functional takes the same structure, which r²SCAN+rVV10 in our DFT code relaxed, mostly from a learned potential's proposal. Each element's binding energies are tied to one measured line, so the functionals' agreement on their size shows little, and it's their changes between members that test them. The runs have a frozen core, and on our test molecules r²SCAN's 2p shifts of Al, Si, P and S were on average 6 to 7% larger than all-electron PySCF's, by up to 0.6 eV, and some metals' were off by as large a share or more. A small shift whose initial- and final-state parts nearly cancel can be off by a larger one. A member with unlike atoms of an element gives the sort that its note names. Unless the quantity names an element, that atom can be of another element from one member to the next, as the one that binds comes first. Outside metals each face has its own zero, its vacuum level, so a change of binding energy between faces includes that of their potentials, and spectra wouldn't show it as it stands. Members can differ in their site and coverage, and their own records have the known errors."], "members": [{"member": "amorphous Al₂O₃ with 7.2 OH per nm²", "note": "1s of O in CH2O, bonded to C, and to Al of the surface; counted from free HCHO's O bonded to C", "r²SCAN": -3.1, "HSE06": -3.11, "PBEsol": -3.23}, {"member": "amorphous SiO₂ with 4.1 OH per nm²", "note": "1s of O in CH2O, bonded to C, and to Si of the surface; counted from free HCHO's O bonded to C; its sort is unchecked against measurements", "r²SCAN": -0.97, "HSE06": -0.96, "PBEsol": -1.12}, {"member": "amorphous HfO₂ with 6.7 OH per nm²", "note": "1s of O in CH2O, bonded to C, and to 2 Hf of the surface; counted from free HCHO's O bonded to C; its sort is unchecked against measurements", "r²SCAN": -3.71, "HSE06": -3.69, "PBEsol": -3.79}], "agreement": {"margin": 0.1, "all methods": {"on_each_member's_sign": {"agree": 3, "disagree": 0}, "on_each_pair's_order": {"agree": 3, "disagree": 0}}, "HSE06 against r²SCAN": {"on_each_member's_sign": {"agree": 3, "disagree": 0}, "on_each_pair's_order": {"agree": 3, "disagree": 0}, "mean_difference": 0.00667, "mean_absolute_difference_as_percent_of_the_mean_size": 0.5, "mean_absolute_difference_in_changes_between_members_as_percent_of_their_mean_size": 1.1}, "PBEsol against r²SCAN": {"on_each_member's_sign": {"agree": 3, "disagree": 0}, "on_each_pair's_order": {"agree": 3, "disagree": 0}, "mean_difference": -0.12, "mean_absolute_difference_as_percent_of_the_mean_size": 4.6, "mean_absolute_difference_in_changes_between_members_as_percent_of_their_mean_size": 2.6}}}, {"quantity": "C 1s binding energy from the clean face's vacuum level, in eV", "methods_and_checks": ["Plane-wave PAW DFT in VASP 6.6.1, as the difference of total energies with and without a core hole, corrected on a surface for the hole's periodic images. Each functional takes the same structure, which r²SCAN+rVV10 in our DFT code relaxed, mostly from a learned potential's proposal. Each element's binding energies are tied to one measured line, so the functionals' agreement on their size shows little, and it's their changes between members that test them. The runs have a frozen core, and on our test molecules r²SCAN's 2p shifts of Al, Si, P and S were on average 6 to 7% larger than all-electron PySCF's, by up to 0.6 eV, and some metals' were off by as large a share or more. A small shift whose initial- and final-state parts nearly cancel can be off by a larger one. A member with unlike atoms of an element gives the sort that its note names. Unless the quantity names an element, that atom can be of another element from one member to the next, as the one that binds comes first. Outside metals each face has its own zero, its vacuum level, so a change of binding energy between faces includes that of their potentials, and spectra wouldn't show it as it stands. Members can differ in their site and coverage, and their own records have the known errors."], "members": [{"member": "amorphous Al₂O₃ with 7.2 OH per nm²", "note": "1s of C in CH2O, bonded to 2 H and O, and to O of the surface", "r²SCAN": 292.68, "HSE06": 292.75, "PBEsol": 292.54}, {"member": "amorphous SiO₂ with 4.1 OH per nm²", "note": "1s of C in CH2O, bonded to 2 H and O, and to O of the surface; its sort is unchecked against measurements", "r²SCAN": 294.39, "HSE06": 294.47, "PBEsol": 294.22}, {"member": "amorphous HfO₂ with 6.7 OH per nm²", "note": "1s of C in CH2O, bonded to 2 H and O, and to O of the surface; its sort is unchecked against measurements", "r²SCAN": 291.93, "HSE06": 292.01, "PBEsol": 291.82}], "agreement": {"margin": 0.1, "all methods": {"on_each_member's_sign": {"agree": 3, "disagree": 0}, "on_each_pair's_order": {"agree": 3, "disagree": 0}}, "HSE06 against r²SCAN": {"on_each_member's_sign": {"agree": 3, "disagree": 0}, "on_each_pair's_order": {"agree": 3, "disagree": 0}, "mean_difference": 0.0767, "mean_absolute_difference_as_percent_of_the_mean_size": 0.0, "mean_absolute_difference_in_changes_between_members_as_percent_of_their_mean_size": 0.4}, "PBEsol against r²SCAN": {"on_each_member's_sign": {"agree": 3, "disagree": 0}, "on_each_pair's_order": {"agree": 3, "disagree": 0}, "mean_difference": -0.14, "mean_absolute_difference_as_percent_of_the_mean_size": 0.0, "mean_absolute_difference_in_changes_between_members_as_percent_of_their_mean_size": 2.4}}}, {"quantity": "shift from free HCHO's C bonded to 2 H and O, in eV", "methods_and_checks": ["Plane-wave PAW DFT in VASP 6.6.1, as the difference of total energies with and without a core hole, corrected on a surface for the hole's periodic images. Each functional takes the same structure, which r²SCAN+rVV10 in our DFT code relaxed, mostly from a learned potential's proposal. Each element's binding energies are tied to one measured line, so the functionals' agreement on their size shows little, and it's their changes between members that test them. The runs have a frozen core, and on our test molecules r²SCAN's 2p shifts of Al, Si, P and S were on average 6 to 7% larger than all-electron PySCF's, by up to 0.6 eV, and some metals' were off by as large a share or more. A small shift whose initial- and final-state parts nearly cancel can be off by a larger one. A member with unlike atoms of an element gives the sort that its note names. Unless the quantity names an element, that atom can be of another element from one member to the next, as the one that binds comes first. Outside metals each face has its own zero, its vacuum level, so a change of binding energy between faces includes that of their potentials, and spectra wouldn't show it as it stands. Members can differ in their site and coverage, and their own records have the known errors."], "members": [{"member": "amorphous Al₂O₃ with 7.2 OH per nm²", "note": "1s of C in CH2O, bonded to 2 H and O, and to O of the surface; counted from free HCHO's C bonded to 2 H and O", "r²SCAN": -1.96, "HSE06": -1.92, "PBEsol": -2.05}, {"member": "amorphous SiO₂ with 4.1 OH per nm²", "note": "1s of C in CH2O, bonded to 2 H and O, and to O of the surface; counted from free HCHO's C bonded to 2 H and O; its sort is unchecked against measurements", "r²SCAN": -0.25, "HSE06": -0.2, "PBEsol": -0.37}, {"member": "amorphous HfO₂ with 6.7 OH per nm²", "note": "1s of C in CH2O, bonded to 2 H and O, and to O of the surface; counted from free HCHO's C bonded to 2 H and O; its sort is unchecked against measurements", "r²SCAN": -2.71, "HSE06": -2.66, "PBEsol": -2.77}], "agreement": {"margin": 0.1, "all methods": {"on_each_member's_sign": {"agree": 3, "disagree": 0}, "on_each_pair's_order": {"agree": 3, "disagree": 0}}, "HSE06 against r²SCAN": {"on_each_member's_sign": {"agree": 3, "disagree": 0}, "on_each_pair's_order": {"agree": 3, "disagree": 0}, "mean_difference": 0.0467, "mean_absolute_difference_as_percent_of_the_mean_size": 2.8, "mean_absolute_difference_in_changes_between_members_as_percent_of_their_mean_size": 0.4}, "PBEsol against r²SCAN": {"on_each_member's_sign": {"agree": 3, "disagree": 0}, "on_each_pair's_order": {"agree": 3, "disagree": 0}, "mean_difference": -0.09, "mean_absolute_difference_as_percent_of_the_mean_size": 5.5, "mean_absolute_difference_in_changes_between_members_as_percent_of_their_mean_size": 2.4}}}, {"quantity": "shift from the substrate's own line, of a surface atom that the species has changed, in eV", "methods_and_checks": ["Plane-wave PAW DFT in VASP 6.6.1, as the difference of total energies with and without a core hole, corrected on a surface for the hole's periodic images. Each functional takes the same structure, which r²SCAN+rVV10 in our DFT code relaxed, mostly from a learned potential's proposal. Each element's binding energies are tied to one measured line, so the functionals' agreement on their size shows little, and it's their changes between members that test them. The runs have a frozen core, and on our test molecules r²SCAN's 2p shifts of Al, Si, P and S were on average 6 to 7% larger than all-electron PySCF's, by up to 0.6 eV, and some metals' were off by as large a share or more. A small shift whose initial- and final-state parts nearly cancel can be off by a larger one. A member with unlike atoms of an element gives the sort that its note names. Unless the quantity names an element, that atom can be of another element from one member to the next, as the one that binds comes first. Outside metals each face has its own zero, its vacuum level, so a change of binding energy between faces includes that of their potentials, and spectra wouldn't show it as it stands. Members can differ in their site and coverage, and their own records have the known errors."], "members": [{"member": "amorphous Al₂O₃ with 7.2 OH per nm²", "note": "2p3/2 of surface Al bonded to 4 O, and to O of the species", "r²SCAN": 0.45, "HSE06": 0.46, "PBEsol": 0.45}, {"member": "amorphous SiO₂ with 4.1 OH per nm²", "note": "2p3/2 of surface Si bonded to 3 O, and to O of the species; its sort is unchecked against measurements", "r²SCAN": -0.04, "HSE06": -0.04, "PBEsol": -0.01}, {"member": "amorphous HfO₂ with 6.7 OH per nm²", "note": "4f7/2 of surface Hf bonded to 5 O, and to O of the species; its sort is unchecked against measurements", "r²SCAN": 0.37, "HSE06": 0.41, "PBEsol": 0.34}], "agreement": {"margin": 0.1, "all methods": {"on_each_member's_sign": {"agree": 2, "disagree": 0, "too_close_to_tell": 1}, "on_each_pair's_order": {"agree": 2, "disagree": 0, "too_close_to_tell": 1}}, "HSE06 against r²SCAN": {"on_each_member's_sign": {"agree": 2, "disagree": 0, "too_close_to_tell": 1}, "on_each_pair's_order": {"agree": 2, "disagree": 0, "too_close_to_tell": 1}, "mean_difference": 0.0167, "mean_absolute_difference_as_percent_of_the_mean_size": 5.8, "mean_absolute_difference_in_changes_between_members_as_percent_of_their_mean_size": 8.2}, "PBEsol against r²SCAN": {"on_each_member's_sign": {"agree": 2, "disagree": 0, "too_close_to_tell": 1}, "on_each_pair's_order": {"agree": 2, "disagree": 0, "too_close_to_tell": 1}, "mean_difference": 0.0, "mean_absolute_difference_as_percent_of_the_mean_size": 7.0, "mean_absolute_difference_in_changes_between_members_as_percent_of_their_mean_size": 12.2}}}]}